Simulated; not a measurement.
{"formula": "C8H12BiCu2I5N4", "space_group": "P-1", "property": "effective masses", "method": {"name": "r²SCAN+rVV10 without spin–orbit coupling or phonons, as the bare bands' conductivity masses, averaged over each edge's carriers at 300 K", "program": "The DFT code and BoltzTraP2 26.3.1"}, "notes": ["A carrier's mass is the harmonic mean over directions.", "The distance to the next band is the least at one k-point, among the states within 0.1 eV of the edge.", "A density-of-states mass gives the effective density of states at 300 K, and can lie under the conductivity mass where a band isn't parabolic.", "Spin–orbit coupling on its heavy atoms can change the masses markedly.", "Values are capped at 50 mₑ. A heavier mass is only rough, and the interpolation's noise can make it far too light.", "Coordinates of k are in the reciprocal axes of the conventional cell.", "The remaining notes are on the crystal's structure and ground state.", "r²SCAN binds monovalent Cu in halides too weakly against divalent Cu and the metal, by 0.3 to 0.5 eV for each Cu atom in our tests against measurement. So it makes the real CuCl, CuBr and CuI unstable, and halides with less Cu too stable.", "r²SCAN+rVV10 puts Cu's and Ag's filled d levels too high, so such a compound's gap is typically 0.6 to 1.1 eV too narrow, and can close.", "With spin–orbit coupling a gap in r²SCAN+rVV10 is usually too narrow, so it needn't be nearer the real one than the gap without."], "caution": "Some of these results are doubtful; see the notes after them.", "structure": {"cell": {"a": 8.187, "b": 10.737, "c": 12.988, "alpha": 111.68, "beta": 90.55, "gamma": 90.99}, "sites": [["Bi", "2i", 0.1463, 0.3991, 0.3351], ["Cu", "2i", 0.2947, 0.6795, 0.6008], ["Cu", "2i", 0.4907, 0.1751, 0.8086], ["C", "2i", 0.0313, 0.2387, 0.7877], ["C", "2i", 0.1363, 0.7946, 0.1992], ["C", "2i", 0.2266, 0.979, 0.0147], ["C", "2i", 0.2337, 0.0317, 0.4763], ["C", "2i", 0.3181, 0.0449, 0.9547], ["C", "2i", 0.3269, 0.0649, 0.5778], ["C", "2i", 0.3781, 0.6171, 0.9116], ["C", "2i", 0.4057, 0.4763, 0.8821], ["N", "2i", 0.2722, 0.8189, 0.1905], ["N", "2i", 0.3914, 0.0962, 0.9053], ["N", "2i", 0.3985, 0.0941, 0.6605], ["N", "2i", 0.429, 0.3637, 0.859], ["H", "2i", 0.0525, 0.2223, 0.7008], ["H", "2i", 0.0553, 0.3446, 0.8368], ["H", "2i", 0.1145, 0.1775, 0.8141], ["H", "2i", 0.1517, 0.1133, 0.4821], ["H", "2i", 0.1426, 0.0495, 0.0707], ["H", "2i", 0.1577, 0.8935, 0.9562], ["H", "2i", 0.1635, 0.939, 0.461], ["H", "2i", 0.3146, 0.6335, 0.8435], ["H", "2i", 0.3151, 0.0175, 0.4069], ["H", "2i", 0.3097, 0.9445, 0.0642], ["H", "2i", 0.3043, 0.6536, 0.9859], ["H", "2i", 0.4956, 0.6713, 0.9278], ["I", "2i", 0.073, 0.8543, 0.7009], ["I", "2i", 0.105, 0.3775, 0.1021], ["I", "2i", 0.1908, 0.443, 0.5983], ["I", "2i", 0.3345, 0.6616, 0.3986], ["I", "2i", 0.4394, 0.2224, 0.2848]], "relaxed_in": "r²SCAN+rVV10", "starting_structure": "a measured one from the Crystallography Open Database"}, "values": {"electron_mass_mₑ": 3.5, "electron_masses_by_direction_mₑ": {"at 4° from c": 1.9, "at 4° from a": 3.2, "at 2° from the normal to the ac plane": "over 50"}, "electron_density_of_states_mass_mₑ": 7.3, "effective_density_of_conduction_states_at_300_K_per_cm3": 4.9e+20, "conduction_bottom_at": "zone-boundary point k = (0.5, −0.5, 0.5)", "distance_to_the_next_conduction_band_eV": 0.0, "hole_mass_mₑ": 35, "hole_masses_by_direction_mₑ": {"at 2° from a": 13, "at 5° from the normal to the ac plane": "over 50", "at 5° from c": "over 50"}, "hole_density_of_states_mass_mₑ": 14, "effective_density_of_valence_states_at_300_K_per_cm3": 1.3e+21, "valence_top_at": "near k = (−0.11, 0.02, 0.29)", "distance_to_the_next_valence_band_eV": 0.01}, "ground_state": {"method": "r²SCAN+rVV10", "program": "dft", "energy_above_hull_meV_per_atom": 209, "magnetic_order": "none"}, "notes_on_the_results": {"notes": ["Electrons, whose edge lies at the zone-boundary point k = (0.5, −0.5, 0.5): 1.90 mₑ at 4° from c, 3.23 at 4° from a and 81 at 2° from the normal to the ac plane, with a harmonic mean of 3.54. Their density-of-states mass, with all bands and valleys, is 7.26 mₑ. At the edge's own wavevector, the next band lies 0.17 eV higher. Among the states within 0.1 eV of the edge, that vertical distance falls to zero.", "The valence band comes within 0.02 eV of its top at a point near k = (0.11, 0.11, 0.22) too.", "Holes, whose edge lies at a point near k = (−0.11, 0.02, 0.29): 13.2 mₑ at 2° from a, 150 at 5° from the normal to the ac plane and 340 at 5° from c, with a harmonic mean of 35.2. Their band comes within 0.02 eV of that edge at a point near k = (0.11, 0.11, 0.22). Their density-of-states mass, with all bands and valleys, is 13.6 mₑ. At the edge's own wavevector, the next band lies 0.05 eV lower. Among the states within 0.1 eV of the edge, that vertical distance falls to about 0.01 eV.", "HSE06 puts the conduction bottom at zone-boundary point k = (0, 0.5, −0.5), so the electrons' masses may differ from these.", "HSE06 puts the valence top near k = (0.11, 0.11, 0.22), so the holes' masses may differ from these.", "A check of the slopes at some points suggests that the interpolation makes the holes about 9% too heavy.", "The remaining notes are on the crystal's structure and ground state.", "Its volume ends 7% smaller than in the measured structure from which it began. The calculation leaves out thermal and zero-point expansion.", "The ground state's band edges weren't searched for again with spin–orbit coupling, so its gap with that may be too wide."], "on_the_method": {"known_error": "We have no test on bands as narrow as its electrons' and holes', whose masses depend strongly on the functional, and whose real carriers often hop as small polarons."}}, "run_times": {"this_property": ["r²SCAN+rVV10 single point with band energies, 6 runs (64 atoms, 12 k-points): from 19 s (bands at 28 k-points) to 3.5 min (bands at 320 k-points) on 16 vCPUs, summing to 10 min.", "BoltzTraP2, band interpolation and Boltzmann transport (64 atoms, 17 bands, 485 irreducible k-points): 4 s on 4 vCPUs (Intel Xeon).", "Together these used 2.7 vCPU-hours."]}}